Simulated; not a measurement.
{"formula": "HfTi2Ni3PdAs4", "space_group": "Pm", "property": "electric field gradients and quadrupole couplings", "method": {"name": "r²SCAN", "program": "our DFT code", "known_error": "In our tests on 74 crystals, 83 quadrupole couplings of various elements lay typically 10% from the measured ones, and within 25% four times in five, though small ones can be far off."}, "notes": ["The gradients are for atoms at rest. Vzz is the tensor's principal value of largest size. A coupling is the size of eQVzz/h, for the isotope's tabulated quadrupole moment Q (Stone, IAEA, INDC(NDS)-0833, 2021). A site's number counts its element's sites in the structure's order.", "Spin–orbit coupling is left out, which can move the gradients at and beside Hf. In our tests it moved some heavy elements' by next to nothing, and Bi's in Bi₂Se₃ by over half."], "caution": "Some of these results are doubtful; see the notes after them.", "structure": {"cell": {"a": 6.35, "b": 3.72, "c": 7.229, "beta": 90.71}, "sites": [["Hf", "1a", 0, 0, 0], ["Ti", "1a", 0.4905, 0, 0.1279], ["Ti", "1b", 0.9292, 0.5, 0.6198], ["Ni", "1a", 0.0878, 0, 0.3714], ["Ni", "1b", 0.3027, 0.5, 0.875], ["Ni", "1b", 0.8438, 0.5, 0.2546], ["Pd", "1a", 0.5992, 0, 0.737], ["As", "1a", 0.2108, 0, 0.6772], ["As", "1a", 0.7079, 0, 0.4161], ["As", "1b", 0.2258, 0.5, 0.2107], ["As", "1b", 0.6977, 0.5, 0.9482]], "relaxed_in": "r²SCAN", "starting_structure": "a calculated one from the Open Quantum Materials Database"}, "values": {"sites": {"Hf": {"Vzz_1e21_V_per_m2": -7.72, "asymmetry": 0.36, "isotope": "177Hf", "quadrupole_coupling_size_MHz": 629, "highest_NQR_line_MHz": 133}, "Ti1": {"Vzz_1e21_V_per_m2": -1.86, "asymmetry": 0.48, "isotope": "49Ti", "quadrupole_coupling_size_MHz": 11.1, "highest_NQR_line_MHz": 2.32}, "Ti2": {"Vzz_1e21_V_per_m2": 3.18, "asymmetry": 0.88, "isotope": "49Ti", "quadrupole_coupling_size_MHz": 19.0, "highest_NQR_line_MHz": 3.73}, "Ni1": {"Vzz_1e21_V_per_m2": -2.24, "asymmetry": 0.54, "isotope": "61Ni", "quadrupole_coupling_size_MHz": 8.77, "highest_NQR_line_MHz": 4.59}, "Ni2": {"Vzz_1e21_V_per_m2": 1.47, "asymmetry": 0.67, "isotope": "61Ni", "quadrupole_coupling_size_MHz": 5.76, "highest_NQR_line_MHz": 3.09}, "Ni3": {"Vzz_1e21_V_per_m2": 3.11, "asymmetry": 0.2, "isotope": "61Ni", "quadrupole_coupling_size_MHz": 12.2, "highest_NQR_line_MHz": 6.13}, "Pd": {"Vzz_1e21_V_per_m2": null}, "As1": {"Vzz_1e21_V_per_m2": 2.01, "asymmetry": 0.86, "Vzz_axis": "along a (towards a neighbouring Pd)", "isotope": "75As", "quadrupole_coupling_size_MHz": 15.1, "highest_NQR_line_MHz": 8.45}, "As2": {"Vzz_1e21_V_per_m2": -11.0, "asymmetry": 0.85, "Vzz_axis": "towards a neighbouring Ti", "isotope": "75As", "quadrupole_coupling_size_MHz": 82.4, "highest_NQR_line_MHz": 45.9}, "As3": {"Vzz_1e21_V_per_m2": 9.51, "asymmetry": 0.22, "Vzz_axis": "towards a neighbouring Ni", "isotope": "75As", "quadrupole_coupling_size_MHz": 71.5, "highest_NQR_line_MHz": 36.1}, "As4": {"Vzz_1e21_V_per_m2": 6.3, "asymmetry": 0.15, "Vzz_axis": "towards a neighbouring Ni", "isotope": "75As", "quadrupole_coupling_size_MHz": 47.4, "highest_NQR_line_MHz": 23.8}}}, "ground_state": {"method": "r²SCAN", "program": "our DFT code", "energy_above_hull_meV_per_atom": 24, "magnetic_order": "none"}, "notes_on_the_results": {"notes": ["In 10²¹ V/m², Vzz comes out as −3.99 (asymmetry 0.67) at Pd. That isn't given as a value, since it's what is left of large parts that cancel, on which our codes have disagreed.", "By Löwdin's projections, As2's p orbital along the axis of Vzz holds 1.36 electrons, and the two across it 1.26 each on average; As3's p orbital along the axis of Vzz holds 1.24 electrons, and the two across it 1.32 each on average; As4's p orbital along the axis of Vzz holds 1.30 electrons, and the two across it 1.32 each on average. These counts move charge from anions to cations, so they compare only between sites with like neighbours, and to about 0.03 electron. In our tests an imbalance of under 0.2 electron followed the gradient poorly.", "The gradient at Ni1, Ni2 and Ni3 is less sure than the known error says. In our repeats of gradients over 0.3 × 10²¹ V/m² that passed our other checks, our DFT code's and VASP's sizes differed by over a quarter at 17 of 48 sites of Ni and 12 of 44 of Ir, against 4% of all others.", "At Hf, Ti1, Ti2, Ni1, Ni2 and Ni3, a coarser mesh of k-points may change the gradient by up to a quarter, or by 0.04 × 10²¹ V/m² where it is small.", "Where the asymmetry is near 1, Vzz's sign and axis say little."]}, "run_times": {"this_property": ["Our DFT code, r²SCAN single point with electric field gradients, 2 runs (11 atoms): 36 s (512 k-points) and 54 s (1,080 k-points) on 16 vCPUs.", "Our DFT code, r²SCAN single point (11 atoms, 512 k-points): 41 s on 16 vCPUs (AMD EPYC).", "Together these used 35 vCPU-minutes."]}}